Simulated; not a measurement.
{"formula": "NbReSi", "space_group": "Ima2", "property": "plasma frequency and Fermi velocity", "method": {"name": "r²SCAN", "program": "The DFT code and BoltzTraP2 26.3.1", "known_error": "In our tests on 28 metals, its plasma frequencies missed the measured ones by 13% in the median and were mostly too high, most of all in the magnets Fe and FeSn, at 1.7 and 2.6 times the measured."}, "notes": ["BoltzTraP2 interpolated the bands from 331 irreducible k-points. The sums over the Fermi surface are at 300 K, without spin–orbit coupling. The plasma frequency is Drude's, unscreened. All electrons are taken to have one mean free path λ, which isn't calculated. Correlations that make electrons heavier are left out."], "values": {"plasma_frequency_eV": 1.73, "rms_fermi_velocity_1e5_m_per_s": 2.02, "resistivity_times_mean_free_path_1e-16_ohm_m2": 38.0, "lowest_plasma_frequency_eV": 1.53, "highest_plasma_frequency_eV": 1.91, "resistivity_times_mean_free_path_along_best_axis_1e-16_ohm_m2": 33.6, "resistivity_times_mean_free_path_along_worst_axis_1e-16_ohm_m2": 46.5}, "structure": {"cell": {"a": 6.95, "b": 11.57, "c": 6.702}, "sites": [["Nb", "4b", 0.25, 0.0029, 0], ["Nb", "4b", 0.25, 0.2123, 0.3804], ["Nb", "4b", 0.25, 0.6962, 0.8841], ["Re", "4a", 0, 0, 0.338], ["Re", "8c", 0.0333, 0.6265, 0.2153], ["Si", "4b", 0.25, 0.0245, 0.5999], ["Si", "8c", 0.0034, 0.6678, 0.5866]], "relaxed_in": "r²SCAN", "starting_structure": "a calculated one from the Materials Project"}, "ground_state": {"method": "r²SCAN", "program": "dft", "energy_above_hull_meV_per_atom": 0, "magnetic_order": "none"}, "notes_on_the_results": {"notes": ["The plasma frequency is 1.91 eV along a, 1.74 along b and 1.53 along c, with a root mean square of 1.73. On their own k-mesh, these sums have 0.42 states per eV and atom at the Fermi level.", "The resistivity times λ is 33.6 × 10⁻¹⁶ Ω m² along a, 36.0 along b and 46.5 along c, with a harmonic mean of 38.0."]}, "run_times": {"this_property": ["r²SCAN single point with band energies, 5 runs (18 atoms, 180 k-points): from 23 s (bands at 54 k-points) to 63 s (bands at 320 k-points) on 16 vCPUs (AMD EPYC), summing to 3.9 min.", "BoltzTraP2, band interpolation and Boltzmann transport, 3 runs (18 atoms): from 3 s (6 bands, 54 irreducible k-points) to 3 s (7 bands, 331 irreducible k-points) on 4 vCPUs (Intel Xeon), summing to 9 s.", "Together these used 64 vCPU-minutes."]}}